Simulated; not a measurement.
{"formula": "K3CeU2S6", "space_group": "C2/m", "property": "refractive index and optical absorption", "method": {"name": "r²SCAN+rVV10 by independent particles, moved to HSE06's gap, without excitons, local fields, phonons or spin–orbit coupling", "program": "dft"}, "notes": ["Coordinates of k are in the reciprocal axes of the conventional cell.", "The remaining notes are on the crystal's structure and ground state.", "r²SCAN leaves the 4f electron of trivalent Ce at the Fermi level, which can make an insulator a metal. A partly filled 4f shell has several states in r²SCAN, and a calculation can end in one that is up to 0.1 eV per atom above the lowest.", "A partly filled 5f shell has several states in r²SCAN, and a calculation can end in one that is up to 0.1 eV per atom above the lowest, with another gap and another ranking of the magnetic orders.", "The ground state's moments on uranium are the spins alone, without the orbital moments that spin–orbit coupling brings. The real moments on uranium, and their order, may be quite different, or they may vanish.", "r²SCAN puts the filled 5f levels of uranium too high and the empty ones too low, so the real gap may be much wider than r²SCAN's.", "With spin–orbit coupling a gap in r²SCAN+rVV10 is usually too narrow, so it needn't be nearer the real one than the gap without.", "r²SCAN+rVV10 can choose the wrong magnetic order, or give one to a crystal that really has none."], "caution": "Some of these results are doubtful; see the notes after them.", "values": {"refractive_index_at_589_nm": null, "onset_of_direct_absorption_at_1_per_μm_eV": null}, "structure": {"cell": {"a": 7.201, "b": 12.472, "c": 7.675, "beta": 108.22}, "sites": [["K", "2a", 0, 0, 0], ["K", "4g", 0, 0.3348, 0], ["Ce", "2d", 0, 0.5, 0.5], ["U", "4h", 0, 0.1668, 0.5], ["S", "4i", 0.2315, 0, 0.7095], ["S", "8j", 0.2392, 0.3308, 0.71]], "relaxed_in": "r²SCAN+rVV10", "starting_structure": "a calculated one from the Alexandria database"}, "ground_state": {"method": "r²SCAN+rVV10", "program": "dft", "energy_above_hull_meV_per_atom": 0, "magnetic_order": "ferromagnetic", "kind_of_order_is_decided_in_this_method": false}, "notes_on_the_results": {"notes": ["The unshifted direct gap is under 0.15 eV. The dipoles grow as one over that gap, and a shift doesn't shrink them, so the absorption near the edge can be far too high. So none of the figures in these notes is given as a value.", "Optical spectrum by independent particles, in the DFT code with r²SCAN+rVV10, without excitons, local fields, phonons or spin–orbit coupling. Every transition is moved up by 0.67 eV, which makes the least direct gap 0.79 eV, as in HSE06. That is also its band gap.", "The transition across r²SCAN+rVV10's least direct gap, at the zone-boundary point k = (0, 1, 0), is weak: its Kane energy 2|p|²/m is 0.33 eV, as a mean over polarisations. The first one at that point whose mean Kane energy is 1 eV or more lies 3.04 eV higher. But absorption is strong just above that gap, from transitions at other k-points, so this one doesn't describe the edge, which is given no Kane energy.", "Averaged over polarisations, absorption reaches 1 per μm (10⁴ cm⁻¹) at 0.79 eV, which is at the band gap of 0.79 eV, and 10 per μm at 0.83 eV. At 589 nm (2.10 eV) it is 11 per μm.", "The polarisations' onsets lie close together: their spread, from where one reaches 1 per μm to where all do, is 0.03 eV.", "Up to 8 eV, the mean ε₂, smoothed by 0.1 eV, has peaks of 8.2 at 1.0 eV and 5.1 at 5.7 eV.", "With the ions held, the mean permittivity is 8.95 in the static limit, for a long-wave index of 2.99 and a birefringence of 1.082. At 589 nm the mean refractive index is 1.83 (1.62 at 10° from b, 1.66 at 10° from a and 2.22 perpendicular to the ab plane), with a birefringence of 0.592. That photon's energy lies above the direct gap, so the index there is the real part of a complex one, and can change fast with the wavelength. The mean index doesn't rise from 656 nm to 486, where it is 1.83 and 1.81, so it has no Abbe number.", "Sunlight (AM1.5G) offers 55.0 mA/cm² above the band gap of 0.79 eV, of which a film 500 nm thick on a mirror, with no reflection at its front, absorbs 54.8. With only the radiative loss of a perfect absorber with that gap, the film's efficiency would be 25.7%.", "The shift exceeds the gap that it corrects, so the strength of the absorption near the edge is uncertain. In a magnet one shift for all transitions is crude, and those within an ion's own shell, which colour many such crystals, are missing. Its magnetic order, with its orbitals, has less symmetry than the given structure, and so adds to any difference between polarisations. Domains, or warmth, would average that part out. With uranium, spin–orbit coupling could lower the edge by anything from almost nothing to about 1.2 eV, and no value from this spectrum is corrected for that. If p, d or f levels of uranium form a band edge, spin–orbit coupling mixes them, which can brighten a weak or forbidden transition, though not one that parity forbids. r²SCAN+rVV10 misplaces the f levels of Ce and uranium, so the transitions from or to them are unreliable.", "The remaining notes are on the crystal's structure and ground state.", "The magnetic order is undecided, since an order that lay near or below parallel spins in rougher runs has no final run on this structure."], "on_the_method": {"known_error": "Our tests don't cover a spectrum that fails its checks."}}, "run_times": {"this_property": ["HSE06 single point with band energies, 3 runs (12 atoms, 3×3×3 k-mesh, bands at 8 k-points, spin-polarised): 14 to 53 min each on 16 vCPUs (Intel Xeon), summing to 1.9 h.", "PBEsol+U single point, 2 runs (12 atoms, 8 k-points, spin-polarised): 27 s to 5.2 min each on 4 vCPUs (Intel Xeon).", "PBEsol+U search for the lowest filling of the orbitals (12 atoms, 8 k-points, spin-polarised, light settings): 3.3 min on 4 vCPUs (Intel Xeon).", "r²SCAN+rVV10 single point with independent-particle optics, 2 runs (12 atoms, 5×5×5 k-mesh, spin-polarised): 14 min (1 k-point for the optics, 52 empty bands) and 53 min (95 empty bands, k·p interpolation between the k-points) on 16 vCPUs (Intel Xeon).", "Together these used 49 vCPU-hours."]}}